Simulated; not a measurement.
{"formula": "Ta3NbZn8", "space_group": "P3m1", "property": "relaxed structure and formation energy", "method": {"name": "r²SCAN", "program": "dft", "known_error": "On alloys and other crystals with few anions or none in our tests, it missed measured formation enthalpies by 0.05 eV per atom and volumes by 1.5% on average. Its competing phases and elements may have used any of our builds. Put on one zero, their energies agreed within 0.13 meV per atom in nine of ten, but about one magnetic run in fifty ended in another state."}, "notes": ["A learned potential took the relaxation's first steps, and DFT finished it. No distortion of lower symmetry was looked for, except any that an order of spins or orbitals brings, so the crystal may be unstable against one.", "The values with spin–orbit coupling rest on a further run, with no atom moved. All the others leave it out.", "The hull is built from a list of measured and predicted phases of these elements, in the same method. Most of those were relaxed by a learned potential and then loosely by DFT, which in a few left the potential's cell as it was.", "In our tests the cohesive energies of 22 transition metals missed by 0.4 eV per atom on average, and a compound carries its elements' errors in proportion.", "The states at the Fermi level are averaged over about 0.1 eV.", "A label such as Ta1 counts that element's sites, in the structure's order.", "The formation energy is relative to bcc Ta, bcc Nb and hcp Zn.", "Our list of phases has no other structure of this formula, so none was compared."], "structure": {"cell": {"a": 5.014, "c": 8.043}, "sites": [["Ta", "1a", 0, 0, 0], ["Ta", "1a", 0, 0, 0.3634], ["Ta", "1b", "1/3", "2/3", 0.4999], ["Nb", "1b", "1/3", "2/3", 0.8638], ["Zn", "1c", "2/3", "1/3", 0.4315], ["Zn", "1c", "2/3", "1/3", 0.9317], ["Zn", "3d", 0.4943, 0.5057, 0.1818], ["Zn", "3d", 0.8391, 0.1609, 0.6813]], "relaxed_in": "r²SCAN", "before_relaxation": {"source": "a guess, made by putting other elements into another crystal's structure, and relaxing or resizing it with learned potentials", "space_group": "P3m1", "cell": {"a": 5.018, "c": 8.042}, "sites": [["Ta", "1a", 0, 0, 0], ["Ta", "1a", 0, 0, 0.3635], ["Ta", "1b", "1/3", "2/3", 0.499], ["Nb", "1b", "1/3", "2/3", 0.8646], ["Zn", "1c", "2/3", "1/3", 0.4315], ["Zn", "1c", "2/3", "1/3", 0.932], ["Zn", "3d", 0.4943, 0.5057, 0.1826], ["Zn", "3d", 0.8391, 0.1609, 0.6809]]}}, "values": {"formation_energy_eV_per_atom": -0.175, "energy_above_hull_meV_per_atom": 1, "cohesive_energy_eV_per_atom": 3.68, "band_gap_eV": 0.0, "states_at_fermi_level_per_eV_per_atom": 0.32, "unenhanced_sommerfeld_coefficient_mJ_per_K2_per_mol_of_atoms": 0.76, "density_g_per_cm3": 10.99, "volume_Å3_per_atom": 14.59, "magnetic_order": "none", "formation_energy_with_spin_orbit_eV_per_atom": -0.175, "band_gap_with_spin_orbit_eV": 0.0, "states_at_fermi_level_with_spin_orbit_per_eV_per_atom": 0.33, "dimensions_of_bonding": 3, "is_polar": true, "nearest_neighbours_Å": {"Zn–Zn": 2.42, "Ta–Zn": 2.9, "Nb–Zn": 2.91}, "neighbours": {"Ta1": "12 Zn (6 at 2.90, 3 at 2.92 and 3 at 2.95 Å), 1 Ta at 2.92 Å and 3 Nb at 3.10 Å", "Ta2": "12 Zn (6 at 2.90, 3 at 2.91 and 3 at 2.95 Å) and 4 Ta (1 at 2.92 and 3 at 3.10 Å)", "Ta3": "12 Zn (6 at 2.90, 3 at 2.92 and 3 at 2.95 Å), 1 Nb at 2.93 Å and 3 Ta at 3.10 Å", "Nb": "12 Zn (9 at 2.91 and 3 at 2.95 Å) and 4 Ta (1 at 2.93 and 3 at 3.10 Å)", "Zn1": "6 Zn (3 at 2.50 and 3 at 2.51 Å) and 6 Ta at 2.95 Å [icosahedron]", "Zn2": "6 Zn at 2.51 Å, 3 Nb at 2.95 Å and 3 Ta at 2.95 Å [icosahedron]", "Zn3": "6 Zn at 2.42 to 2.59 Å, 5 Ta (4 at 2.90 and 1 at 2.92 Å) and 1 Nb at 2.91 Å [icosahedron]", "Zn4": "6 Zn (2 at 2.42, 2 at 2.51 and 2 at 2.59 Å), 4 Ta (2 at 2.90, 1 at 2.91 and 1 at 2.92 Å) and 2 Nb at 2.91 Å [icosahedron]"}, "lowest_mixture_of_other_formulas": [{"formula": "TaZn2", "space_group": "P6_3/mmc", "share_of_atoms": 0.5, "formation_energy_eV_per_atom": -0.16, "structure_is_from": "the Materials Project"}, {"formula": "TaNbZn4", "space_group": "F-43m", "share_of_atoms": 0.5, "formation_energy_eV_per_atom": -0.194, "structure_is_from": "Alexandria"}], "energy_above_that_mixture_meV_per_atom": 1}, "notes_on_the_results": {"notes": ["The relaxed crystal is itself among the listed phases, one built by analogy with a form of Ta₃NbV₈.", "No lower state came from starting with parallel or opposed spins."]}, "run_times": {"relaxation_and_ground_state": ["The learned potential PET-MAD, first guess at the structure, which DFT may not use (12 atoms): 15 s on 4 vCPUs (AMD EPYC).", "r²SCAN single point, 7 runs (12 atoms): from 11 s (288 k-points, light settings) to 42 s (240 k-points, spin-polarised, light settings) on 4 vCPUs (AMD EPYC), summing to 2.8 min.", "r²SCAN single point, 3 runs (24 atoms, spin-polarised, light settings): from 14 s to 45 s (both of those: 144 k-points) on 16 vCPUs (AMD EPYC), summing to 1.7 min.", "r²SCAN relaxation (12 atoms, 288 k-points, 5 steps): 16 s on 16 vCPUs (AMD EPYC).", "r²SCAN single point with band energies (12 atoms, 288 k-points, bands at 173 k-points): 17 s on 16 vCPUs (AMD EPYC).", "r²SCAN single point with density of states (12 atoms, 144 k-points, 1,152-point k-mesh for the density of states): 15 s on 16 vCPUs (AMD EPYC).", "r²SCAN+SOC single point with density of states (12 atoms, 144 k-points, 1,152-point k-mesh for the density of states): 33 s on 16 vCPUs (AMD EPYC).", "Together these used 61 vCPU-minutes."]}}